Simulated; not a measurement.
{"formula": "LaPd3", "space_group": "Pm-3m", "property": "phonon spectrum", "method": {"name": "harmonic phonons by finite displacements in r²SCAN", "program": "The DFT code for the forces and phonopy 4.13 for the interpolation, with our own scripts for the force constants and sums", "known_error": "In our tests on crystals that r²SCAN makes metals without moments, the entropy at 298 K was typically 2% from the measured one and at worst 13% too low (13 crystals), the highest optical frequency at Γ, without any longitudinal shift, typically 4% and at worst 14% (14), and the zone's boundary wasn't tested."}, "notes": ["The force constants are from frozen waves at 5 distinct wavevectors, on a superlattice that is at least 11 Å across.", "The electrons are smeared by 0.15 eV, which weakens any anomaly that comes from the Fermi surface.", "The sums over the modes are given whether or not the crystal survives to each temperature, and leave out anharmonicity, thermal expansion and the electrons' part.", "The k-points can move a metal's low modes far: in our tests a denser mesh raised one by half in one metal, and made a large imaginary one real in another.", "An instability that the Fermi surface causes between the calculated wavevectors could be missed, as could a weak one to a uniform strain.", "The Debye temperature is that of a Debye spectrum with the same mean frequency, and can lie far from the usual one, which rests on the sound waves.", "The dispersion's lines are in the reciprocal axes of the conventional cell, and run from Γ up to the wave that doubles the primitive cell. A point with * is interpolated, which is least sure for the lowest branches, and can make a real mode imaginary."], "caution": "The crystal's structure or ground state is in some doubt; see the notes after the results.", "values": {"has_imaginary_modes": false, "highest_frequency_cm-1": 159, "optical_frequencies_at_gamma_cm-1": [94, 94, 94, 118, 118, 118, 150, 150, 150], "frequencies_at_zone_boundary_cm-1": {"X": [67, 67, 79, 79, 99, 113, 122, 122, 127, 135, 135, 159], "R": [67, 67, 71, 71, 71, 101, 101, 101, 137, 158, 158, 158], "M": [69, 93, 93, 95, 97, 103, 108, 108, 120, 136, 150, 150]}, "dispersion_cm-1": {"(ζ, 0, 0)": {"ζ = 0": [0, 0, 0, 94, 94, 94, 118, 118, 118, 150, 150, 150], "ζ = 1/8*": [19, 19, 41, 94, 94, 99, 117, 117, 117, 149, 149, 151], "ζ = 1/4*": [38, 38, 74, 92, 92, 109, 115, 116, 116, 145, 145, 154], "ζ = 3/8*": [56, 56, 86, 86, 93, 113, 119, 119, 121, 139, 139, 158], "ζ = 1/2": [67, 67, 79, 79, 99, 113, 122, 122, 127, 135, 135, 159]}, "(ζ, ζ, 0)": {"ζ = 0": [0, 0, 0, 94, 94, 94, 118, 118, 118, 150, 150, 150], "ζ = 1/8*": [27, 29, 56, 94, 94, 101, 116, 116, 117, 147, 149, 151], "ζ = 1/4*": [54, 54, 92, 95, 96, 106, 110, 112, 123, 139, 148, 151], "ζ = 3/8*": [67, 80, 89, 96, 98, 103, 109, 117, 125, 133, 149, 149], "ζ = 1/2": [69, 93, 93, 95, 97, 103, 108, 108, 120, 136, 150, 150]}, "(ζ, ζ, ζ)": {"ζ = 0": [0, 0, 0, 94, 94, 94, 118, 118, 118, 150, 150, 150], "ζ = 1/8*": [34, 34, 67, 94, 94, 105, 115, 116, 116, 148, 148, 150], "ζ = 1/4": [60, 60, 87, 87, 108, 109, 109, 111, 127, 139, 148, 148], "ζ = 3/8*": [70, 70, 75, 75, 100, 102, 102, 103, 132, 150, 154, 154], "ζ = 1/2": [67, 67, 71, 71, 71, 101, 101, 101, 137, 158, 158, 158]}}, "density_of_states": {"bin_width_cm-1": 10, "percent_of_modes": [0, 0, 0, 1, 1, 3, 8, 6, 10, 9, 15, 14, 7, 7, 10, 9]}, "mean_frequency_cm-1": 108, "mean_frequency_by_element_cm-1": {"La": 115, "Pd": 105}, "debye_temperature_of_the_mean_frequency_K": 206, "widest_gap_cm-1": 0, "zero_point_energy_meV_per_atom": 20.0, "vibrational_free_energy_meV_per_atom": {"50 K": 19, "100 K": 13, "200 K": -14, "298 K": -53, "600 K": -217, "1000 K": -494}, "vibrational_entropy_J_per_K_mol_atoms": {"50 K": 6.1, "100 K": 17.7, "200 K": 33.1, "298 K": 42.7, "600 K": 60.0, "1000 K": 72.7}, "isochoric_heat_capacity_J_per_K_mol_atoms": {"50 K": 12.2, "100 K": 20.3, "200 K": 23.7, "298 K": 24.4, "600 K": 24.8, "1000 K": 24.9}, "isochoric_specific_heat_at_298_K_J_per_g_K": 0.213, "mean_on_site_force_constant_N_per_m": {"La": 118, "Pd": 74}, "rms_displacement_along_one_axis_at_298_K_Å": {"La": 0.081, "Pd": 0.093}, "rms_displacement_along_one_axis_at_0_K_Å": {"La": 0.035, "Pd": 0.041}}, "structure": {"cell": {"a": 4.201}, "sites": [["La", "1a", 0, 0, 0], ["Pd", "3c", 0, 0.5, 0.5]], "relaxed_in": "r²SCAN", "starting_structure": "a measured one from the Crystallography Open Database"}, "ground_state": {"method": "r²SCAN", "program": "dft", "energy_above_hull_meV_per_atom": 0, "magnetic_order": "none"}, "notes_on_the_results": {"notes": ["The zone's boundary is listed only where a wave doubles the cell. The softest mode there has 55% of its kinetic energy on La and 45% on Pd, and moves the atoms mostly across the wavevector.", "The spectrum has no gap wider than 6 cm⁻¹.", "The remaining notes are on the crystal's structure and ground state.", "Learned potentials relaxed some other structures of this formula and put them higher, and DFT didn't calculate them, so one may still be lower."]}, "run_times": {"this_property": ["r²SCAN single point (4 atoms, 2,000 k-points): 11 s on 4 vCPUs (AMD EPYC).", "r²SCAN single point, 8 runs: from 24 s (4 atoms, 2,000 k-points) to 1.9 min (16 atoms, 500 k-points) on 16 vCPUs, summing to 7.7 min.", "phonopy, phonon spectrum and thermal properties from given force constants (4 atoms): 2 s on 4 vCPUs (AMD EPYC).", "phonopy, phonon density of states from given force constants (4 atoms): 2 s on 4 vCPUs (AMD EPYC).", "phonopy, phonon dispersion from given force constants (4 atoms): 1 s on 4 vCPUs (AMD EPYC).", "Together these used 2.1 vCPU-hours."]}}